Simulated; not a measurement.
{"formula": "MgCoF5", "space_group": "C2/c", "property": "electronic permittivity and Born charges", "method": {"name": "HSE06 perturbation theory, with the ions held, on the structure from r²SCAN+U (U = 2.3 eV on Co), in its magnetic order and averaged over that order's domains", "program": "dft", "known_error": "In our tests of HSE06 on 15 magnetic insulators, beside four in which it gave no value or didn't finish, the electronic permittivity was typically 6% from the measured one, and no crystal's mean error was much over 10%, except in two compounds of Eu, whose values were 20 and 51% too high."}, "notes": ["The indices and the reflectance, at normal incidence, hold well below the gap and above the vibrations, and the polarisability is by Clausius and Mossotti's relation. A single permittivity is a mean over directions, and the single index and the reflectance follow from the mean electronic permittivity. The principal indices are listed lowest first, and the birefringence is their spread.", "Tensors have x along a and y in the plane of a and b, and a Born tensor is that of the atom at its site's listed position, with a row for each direction of the field. An element's sites are numbered in the structure's order.", "The structure's stability wasn't tested in HSE06.", "The remaining notes are on the crystal's structure and ground state.", "In our tests on five chlorides and bromides, the gap in r²SCAN with a U was up to 1.5 eV too narrow. We have tested no fluoride, whose gap may be several eV too narrow.", "r²SCAN+U can choose the wrong magnetic order, or give one to a crystal that really has none."], "structure": {"cell": {"a": 8.385, "b": 6.11, "c": 7.275, "beta": 116.06}, "sites": [["Mg", "4e", 0, 0.4682, 0.25], ["Co", "4a", 0, 0, 0], ["F", "4e", 0, 0.1259, 0.25], ["F", "8f", 0.0223, 0.3072, 0.955], ["F", "8f", 0.2413, 0.0366, 0.6326]], "relaxed_in": "r²SCAN+U (U = 2.3 eV on Co)", "starting_structure": "a calculated one from the Materials Project"}, "values": {"electronic_permittivity": 2.32, "refractive_index": 1.52, "principal_refractive_indices": [1.488, 1.518, 1.56], "birefringence": 0.071, "reflectance_below_the_gap": 0.043, "electronic_polarisability_Å3_per_formula_unit": 6.1, "electronic_permittivity_tensor": [[2.38, 0, 0.09], [0, 2.3, 0], [0.09, 0, 2.27]], "born_charges_e": [{"site": "Mg", "mean": 2.38, "tensor": [[2.51, 0, 0.14], [0, 2.45, 0], [0.22, 0, 2.2]]}, {"site": "Co", "mean": 3.24, "tensor": [[3.42, -0.23, 0.24], [-0.05, 3.09, 0.02], [0.2, 0.25, 3.19]]}, {"site": "F1", "mean": -1.12, "tensor": [[-0.84, 0, 0.51], [0, -0.9, 0], [0.49, 0, -1.63]]}, {"site": "F2", "mean": -1.12, "tensor": [[-0.79, -0.18, 0.11], [-0.12, -1.64, 0.19], [0.11, 0.19, -0.94]]}, {"site": "F3", "mean": -1.13, "tensor": [[-1.76, -0.13, -0.55], [-0.08, -0.68, -0.05], [-0.56, -0.04, -0.94]]}]}, "ground_state": {"method": "r²SCAN+U", "program": "dft", "energy_above_hull_meV_per_atom": 37, "magnetic_order": "antiferromagnetic"}, "run_times": {"this_property": ["HSE06 single point (28 atoms, 18 k-points, spin-polarised): 7.0 min on 16 vCPUs (AMD EPYC).", "HSE06 DFPT permittivity and Born charges with their ground state (28 atoms, 18 k-points, further k-points of its own for the field's response, spin-polarised): 3.9 min on 32 vCPUs (AMD EPYC).", "Together these used 4.0 vCPU-hours."]}}